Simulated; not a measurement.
{"formula": "C26H36Al2Cl6N2", "space_group": "P-1", "property": "refractive index and optical absorption", "method": {"name": "r²SCAN+rVV10 by independent particles, moved to HSE06's gap, without excitons, local fields, phonons or spin–orbit coupling", "program": "dft", "known_error": "In our tests on three crystals of molecules or rare-gas atoms the refractive index was 6 to 9% too high, partly because their relaxed cells are denser than the measured ones."}, "notes": ["Local fields, which are strong in a molecule or a molecular ion, would lower the index most along its bonds, and can halve the birefringence.", "The onsets rest on HSE06's gap, which is too narrow in such crystals, and leave out excitons, which lower a real edge and so take back much of that error, or reverse it. In our two tests, that gap lay 0.3 and 0.4 eV above the measured edge of absorption.", "Coordinates of k are in the reciprocal axes of the conventional cell."], "caution": "The crystal's structure or ground state is in some doubt; see the notes after the results.", "structure": {"cell": {"a": 8.235, "b": 9.214, "c": 10.799, "alpha": 80.97, "beta": 78.59, "gamma": 65.95}, "sites": [["N", "2i", 0.1136, 0.0456, 0.349], ["H", "2i", 0.0546, 0.3755, 0.6755], ["H", "2i", 0.0375, 0.297, 0.5431], ["H", "2i", 0.0133, 0.6741, 0.7106], ["H", "2i", 0.0717, 0.5687, 0.934], ["H", "2i", 0.0828, 0.2138, 0.8817], ["H", "2i", 0.134, 0.5232, 0.4048], ["H", "2i", 0.1743, 0.0122, 0.5284], ["H", "2i", 0.1623, 0.4213, 0.8245], ["H", "2i", 0.1916, 0.6026, 0.1197], ["H", "2i", 0.2306, 0.7512, 0.3395], ["H", "2i", 0.3053, 0.4884, 0.8768], ["H", "2i", 0.2677, 0.6948, 0.547], ["H", "2i", 0.3, 0.9619, 0.9638], ["H", "2i", 0.2977, 0.494, 0.5959], ["H", "2i", 0.3307, 0.7064, 0.8977], ["H", "2i", 0.358, 0.516, 0.219], ["H", "2i", 0.3488, 0.6896, 0.1177], ["H", "2i", 0.4194, 0.5831, 0.6533], ["Al", "2i", 0.3413, 0.0726, 0.2724], ["C", "2i", -0.0013, 0.0404, 0.2658], ["C", "2i", 0.0162, 0.8921, 0.2334], ["C", "2i", 0.0404, 0.6408, 0.3732], ["C", "2i", 0.0798, 0.0149, 0.4696], ["C", "2i", 0.093, 0.103, 0.8521], ["C", "2i", 0.122, 0.813, 0.7815], ["C", "2i", 0.1401, 0.6565, 0.7409], ["C", "2i", 0.1438, 0.7318, 0.285], ["C", "2i", 0.1714, 0.5268, 0.8508], ["C", "2i", 0.2157, 0.9606, 0.899], ["C", "2i", 0.2315, 0.817, 0.8626], ["C", "2i", 0.2678, 0.6298, 0.1783], ["C", "2i", 0.2895, 0.6041, 0.6275], ["Cl", "2i", 0.3017, 0.2061, 0.095], ["Cl", "2i", 0.3892, 0.1907, 0.406], ["Cl", "2i", 0.4823, 0.1695, 0.7364]], "relaxed_in": "r²SCAN+rVV10", "starting_structure": "a measured one from the Crystallography Open Database"}, "values": {"refractive_index_at_long_wavelengths": 1.74, "electronic_permittivity": 3.02, "refractive_index_at_589_nm": 1.58, "refractive_index_at_589_nm_by_polarisation": {"at 48° from c": 1.33, "at 37° from a": 1.64, "nearly perpendicular to the ac plane": 1.76}, "birefringence_at_long_wavelengths": 0.155, "birefringence_at_589_nm": 0.425, "abbe_number": null, "onset_of_direct_absorption_at_1_per_μm_eV": 1.93, "onset_above_band_gap_eV": 0.02, "onset_of_direct_absorption_at_10_per_μm_eV": 2.3, "direct_absorption_at_589_nm_per_μm": 2.2, "efficiency_of_an_ideal_solar_cell_0.5_μm_thick_by_direct_absorption_percent": 10.5}, "ground_state": {"method": "r²SCAN+rVV10", "program": "dft", "energy_above_hull_meV_per_atom": 120, "magnetic_order": "none"}, "notes_on_the_results": {"notes": ["Every transition is moved up by 0.77 eV, which makes the least direct gap 1.93 eV, as in HSE06. That is also its band gap, to within 0.02 eV.", "The transition across r²SCAN+rVV10's least direct gap, at the zone-boundary point k = (0, 0.5, 0), is weak: its Kane energy 2|p|²/m is 0.04 eV, as a mean over polarisations. No transition at that point up to 3.0 eV higher has a mean Kane energy of 1 eV.", "Some polarisation reaches 1 per μm at 1.93 eV, and each has done so by 4.13 eV. But they don't all reach it at once until 5.24 eV.", "Up to 9 eV, the mean ε₂, smoothed by 0.1 eV, has 5 peaks, of which the lowest in energy and the most prominent are 0.60 at 2.3 eV, 0.44 at 4.0 eV, 0.48 at 4.9 eV and 4.1 at 6.0 eV.", "Light of 589 nm lies above the direct gap, so the index there is the real part of a complex one, which we haven't tested and which can change fast with the wavelength. The mean index doesn't rise from 656 nm to 486, where it is 1.96 and 1.69, so it has no Abbe number.", "Sunlight (AM1.5G) offers 16.8 mA/cm² above the band gap of 1.91 eV, of which a film 500 nm thick on a mirror, with no reflection at its front, absorbs 7.2. With only the radiative loss of a perfect absorber with that gap, a film's efficiency would be 10.5%.", "The remaining notes are on the crystal's structure and ground state.", "Its volume ends 6% smaller than in the measured structure from which it began. The calculation leaves out thermal and zero-point expansion.", "In our tests on crystals of molecules, so narrow a gap in r²SCAN+rVV10 was typically 25 to 40% narrower than HSE06's, which may itself be too narrow."]}, "run_times": {"this_property": ["HSE06 single point with band energies (72 atoms, 12 k-points, bands at 6 k-points): 41 s on 32 vCPUs (Intel Xeon).", "r²SCAN+rVV10 single point with independent-particle optics (72 atoms, 24 k-points, 275 bands, k·p interpolation between the k-points): 80 s on 16 vCPUs (Intel Xeon).", "r²SCAN+rVV10 single point with independent-particle optics (72 atoms, 24 k-points, 1 k-point for the optics, 86 empty bands): 35 s on 16 vCPUs (AMD EPYC).", "Together these used 53 vCPU-minutes."]}}